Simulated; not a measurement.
{"formula": "Zr6Fe2Ag", "space_group": "Immm", "property": "magnetic ground state among collinear orders", "method": {"name": "r²SCAN", "program": "dft", "known_error": "On metals of V to Ni other than oxides and halides in our tests, it told rightly whether a magnet has a net moment or is an antiferromagnet in 82 of 96, made strong magnets' net moments 14% too large on average, and gave moments to 13 of 22 that have no magnetic order. Its competing phases and elements may have used any of our builds. Put on one zero, their energies agreed within 0.13 meV per atom in nine of ten, but about one magnetic run in fifty ended in another state."}, "notes": ["The moments are spins alone, and a site's is that within a sphere whose radius is about 0.4 of its atom's shortest bond.", "A label such as Zr1 counts that element's sites, in the structure's order.", "r²SCAN puts the magnetic metals Cr, Fe and Co too low in energy beside many of their compounds, so one that has been made can seem unstable, most of all where that element is among its competing phases.", "Plain r²SCAN's moments in the antiferromagnetic metals that we tested were about right where the measured ones are large, but 1 to 2 μB too high where those are about 2 μB or less. Plain r²SCAN also gives moments, small or large, to many metals that have no magnetic order."], "caution": "Some of these results are doubtful; see the notes after them.", "values": {"magnetic_order": "antiferromagnetic", "kind_of_order_is_decided_in_this_method": true, "net_moment_μB_per_formula_unit": 0.0, "site_moments_μB": {"Zr1": [0.19, -0.19, 0.14, -0.14], "Zr2": [0.16, -0.16], "Zr3": [0.13, -0.13], "Fe1": [1.37, -1.37], "Fe2": [1.67, -1.67], "Ag2": [0.03, -0.03]}, "list_of_orders": [{"order": "the ground state's order (spins opposed in none of the Fe2–Fe2 pairs at 2.38 Å, all of the Fe1–Fe1 pairs at 2.87 Å, half of the Fe1–Fe2 pairs at 3.94 Å, none at 5.28 Å and half of the Fe2–Fe2 pairs at 6.58 Å)", "energy_meV_per_magnetic_atom": -2.1}, {"order": "parallel spins on Fe1 and Fe2", "energy_meV_per_magnetic_atom": 0}, {"order": "spins opposed in none of the Fe2–Fe2 pairs at 2.38 Å, none of the Fe1–Fe1 pairs at 2.87 Å, all of the Fe1–Fe2 pairs at 3.94 Å, none at 5.28 Å and all of the Fe2–Fe2 pairs at 6.58 Å", "energy_meV_per_magnetic_atom": 1.5}, {"order": "spins opposed in all of the Fe2–Fe2 pairs at 2.38 Å, none of the Fe1–Fe1 pairs at 2.87 Å, all of the Fe1–Fe2 pairs at 3.94 Å, half at 5.28 Å and half of the Fe2–Fe2 pairs at 6.58 Å", "energy_meV_per_magnetic_atom": 41}]}, "structure": {"cell": {"a": 8.404, "b": 8.772, "c": 9.766}, "sites": [["Zr", "8l", 0, 0.297, 0.2327], ["Zr", "8m", 0.1943, 0, 0.1743], ["Zr", "8n", 0.295, 0.3103, 0], ["Fe", "4g", 0, 0.1649, 0], ["Fe", "4i", 0, 0, 0.3758], ["Ag", "2b", 0, 0.5, 0.5], ["Ag", "2d", 0.5, 0, 0.5]], "relaxed_in": "r²SCAN", "starting_structure": "a calculated one from the Alexandria database"}, "ground_state": {"method": "r²SCAN", "program": "dft", "energy_above_hull_meV_per_atom": 135}, "notes_on_the_results": {"notes": ["By their coarse meshes of k-points, the list's energies can be several meV off.", "Spins are parallel out to 2.43 Å, and opposed in all of the Fe1–Fe1 pairs at 2.89 Å and in half of the Fe1–Fe2 pairs at 3.94 Å.", "This is the lowest state found from 25 collinear starts. The list's distances and energies, per Fe, are from rougher runs with fewer k-points, on the structure relaxed from parallel spins. With the two compared states relaxed and with the full k-points, this state lies 9.5 meV per Fe below the state whose large Fe spins are parallel. The list leaves out further states, from +4.4 up.", "In its magnetic order, a distortion shifts atoms by up to 0.01 Å, which is averaged out in the structure that is given."]}}